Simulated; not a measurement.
{"formula": "PbAu2F8", "space_group": "I422", "property": "electric field gradients and quadrupole couplings", "method": {"name": "r²SCAN", "program": "dft", "known_error": "These runs use's own PAW data, which differ from the ground state's."}, "notes": ["The gradients are for atoms at rest. Vzz is the tensor's principal value of largest size. A coupling is the size of eQVzz/h, for the isotope's tabulated quadrupole moment Q (Stone, IAEA, INDC(NDS)-0833, 2021).", "Spin–orbit coupling is left out, which can move the gradients at and beside Pb and Au. In our tests it moved some heavy elements' by next to nothing, and Bi's in Bi₂Se₃ by over half.", "We haven't compared a gradient at Pb with measurement, so the known error doesn't cover it.", "The remaining notes are on the crystal's structure and ground state.", "In our tests on compounds of Rh, Ir, Pd, Pt or Au with oxygen or a halogen, the gap in r²SCAN was typically 30 to 50% narrower than HSE06's, which may itself be too wide."], "structure": {"cell": {"a": 5.759, "c": 11.15}, "sites": [["Pb", "2a", 0, 0, 0], ["Au", "4d", 0, 0.5, 0.25], ["F", "16k", 0.1649, 0.326, 0.8719]], "relaxed_in": "r²SCAN", "starting_structure": "a calculated one from the Alexandria database"}, "values": {"sites": {"Pb": {"Vzz_1e21_V_per_m2": -0.55, "asymmetry": 0.0}, "Au": {"Vzz_1e21_V_per_m2": -22.0, "asymmetry": 0.04, "Vzz_axis": "at right angles to c", "isotope": "197Au", "quadrupole_coupling_size_MHz": 291, "highest_NQR_line_MHz": 145}, "F": {"Vzz_1e21_V_per_m2": 22.0, "asymmetry": 0.11}}}, "ground_state": {"method": "r²SCAN", "program": "dft", "energy_above_hull_meV_per_atom": 0, "magnetic_order": "none"}, "notes_on_the_results": {"notes": ["Among the atoms of Au, Vzz lies along 2 different directions.", "By Löwdin's projections in the DFT code, Au's d orbitals hold 8.82 electrons, and dxy + dx²−y² − (dxz + dyz)/2 − dz² is −0.91, with z along the axis of Vzz. These counts move charge from anions to cations, so they compare only between sites with like neighbours, and to about 0.03 electron. A positive imbalance makes Vzz more positive, but uneven p orbitals, which aren't counted, often outweigh it.", "The gradient at Au is less sure than the known error says. Those of linear gold(I) were 11 to 38% too small, and those of square-planar gold(III) up to 1.9 mm/s off, most of all where the measured one is near zero."]}, "run_times": {"this_property": ["r²SCAN single point with electric field gradients (11 atoms, 200 k-points): 30 s on 4 vCPUs (Intel Xeon).", "r²SCAN single point (11 atoms, 200 k-points): 15 s on 4 vCPUs (Intel Xeon).", "Together these used 3.0 vCPU-minutes."]}}